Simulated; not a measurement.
{"series": "Knocking the modifier's own atom off bare Ge(100), with buckled dimers (p(2×2)), along the normal (8 in the cell, or 6.3 per nm²)", "what_changes": "the modifier, and with it the site", "about": "These values are gathered from the members' own records, and the series may have further members that aren't given here. A pair of members is compared in the methods that have both. The methods disagree on it if two put it in opposite orders, each by more than any stated margin, and it's otherwise too close to tell if one is within that margin. Signs are counted likewise. A percentage is null where the mean size is within the margin. Agreement between methods doesn't show that they're right.", "quantities": [{"quantity": "the least kick that takes it off, in eV", "methods_and_checks": ["Molecular dynamics in r²SCAN in VASP, on few k-points, with each threshold found to within 3%. Where surfaces are compared, each has one site, chosen for its few bonds to the host, and beside a foreign atom if any is. It needn't be the easiest site. A group's atoms all get the same velocity, and the threshold for a recoil of just one of them could be quite different. A sample was searched again in other functionals. Three thresholds in r²SCAN were checked against electron-beam damage. A threshold's largest part is the energy to free an atom, which was checked by 24 elements' cohesive energies, without zero-point or spin–orbit terms. In r²SCAN those are a mean of 0.36 eV (6%) off, and the differences between elements 0.51 eV (25%), of which 94% have the right sign. The three thresholds meet the marks that were set beforehand, but those differences miss theirs, of 20%, so a comparison between elemental solids is rough."], "members": [{"member": "added Br: Br from atom 72, with 1 bond to Ge", "r²SCAN": 3.75}, {"member": "added Cl: Cl from atom 72, with 1 bond to Ge", "r²SCAN": 3.92}, {"member": "added F: F from atom 72, with 1 bond to Ge", "r²SCAN": 5.09}, {"member": "added O: O from atom 74, with 2 bonds to Ge", "note": "It probably has to squeeze past another atom. After a weaker kick it comes back while moving fast sideways, and might then bounce off.", "r²SCAN": 8.5}]}, {"quantity": "the frozen removal energy, in eV", "methods_and_checks": ["In VASP, on few k-points. The energy to take the kicked atoms far away with every atom frozen, theirs and the slab's, as single points on the r²SCAN structure. The slab and the free atoms are each neutral, and each the lowest that a few starting spins led to. The other methods start from r²SCAN's electronic states, and only rVV10 has long-range dispersion. Nothing relaxes, so it's more than a desorption energy. It can't be measured."], "members": [{"member": "added Br: Br from atom 72, with 1 bond to Ge", "r²SCAN": 3.14, "r²SCAN+rVV10": 3.29, "PBEsol": 3.33, "RPBE": 2.73, "HSE06": 3.06}, {"member": "added Cl: Cl from atom 72, with 1 bond to Ge", "r²SCAN": 3.52, "r²SCAN+rVV10": 3.63, "PBEsol": 3.77, "RPBE": 3.24, "HSE06": 3.5}, {"member": "added F: F from atom 72, with 1 bond to Ge", "r²SCAN": 4.65, "r²SCAN+rVV10": 4.69, "PBEsol": 5.03, "RPBE": 4.46, "HSE06": 4.5}, {"member": "added O: O from atom 74, with 2 bonds to Ge", "r²SCAN": 7.08, "r²SCAN+rVV10": 7.13, "PBEsol": 7.39, "RPBE": 6.5, "HSE06": 6.92}], "agreement": {"margin": 0.1, "all methods": {"on_each_member's_sign": {"agree": 4, "disagree": 0}, "on_each_pair's_order": {"agree": 6, "disagree": 0}}, "r²SCAN+rVV10 against r²SCAN": {"on_each_member's_sign": {"agree": 4, "disagree": 0}, "on_each_pair's_order": {"agree": 6, "disagree": 0}, "mean_difference": 0.0875, "mean_absolute_difference_as_percent_of_the_mean_size": 1.9, "mean_absolute_difference_in_changes_between_members_as_percent_of_their_mean_size": 3.0}, "PBEsol against r²SCAN": {"on_each_member's_sign": {"agree": 4, "disagree": 0}, "on_each_pair's_order": {"agree": 6, "disagree": 0}, "mean_difference": 0.282, "mean_absolute_difference_as_percent_of_the_mean_size": 6.1, "mean_absolute_difference_in_changes_between_members_as_percent_of_their_mean_size": 4.9}, "RPBE against r²SCAN": {"on_each_member's_sign": {"agree": 4, "disagree": 0}, "on_each_pair's_order": {"agree": 6, "disagree": 0}, "mean_difference": -0.365, "mean_absolute_difference_as_percent_of_the_mean_size": 7.9, "mean_absolute_difference_in_changes_between_members_as_percent_of_their_mean_size": 10.0}, "HSE06 against r²SCAN": {"on_each_member's_sign": {"agree": 4, "disagree": 0}, "on_each_pair's_order": {"agree": 6, "disagree": 0}, "mean_difference": -0.103, "mean_absolute_difference_as_percent_of_the_mean_size": 2.2, "mean_absolute_difference_in_changes_between_members_as_percent_of_their_mean_size": 3.8}}}]}